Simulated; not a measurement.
{"series": "Ag adatoms on Si(100), with different endings", "what_changes": "the surface's ending", "about": "These values are gathered from the members' own records, and the series may have further members that aren't given here. A pair of members is compared in the methods that have both. The methods disagree on it if two put it in opposite orders, each by more than any stated margin, and it's otherwise too close to tell if one is within that margin. Signs are counted likewise. A percentage is null where the mean size is within the margin. Agreement between methods doesn't show that they're right.", "quantities": [{"quantity": "barrier for hopping, in the easiest direction, in eV"}, {"quantity": "barrier for hopping, in any other direction, in eV"}, {"quantity": "adsorption energy, in eV", "methods_and_checks": ["Plane-wave PAW in the DFT code. Sites and paths were searched on a learned potential that was corrected to each member's first method, and were converged in every semilocal one, while any hybrid's values are single points. An adsorption energy is from the clean slab and the free atom, and is negative where the atom binds. Against 26 measured adsorption energies of metal atoms, nearly all on metals, r²SCAN+rVV10's median error is 26% (0.53 eV; always guessing the measured median gives 15%), and it binds too strongly in 21. That misses our mark of 10%."], "members": [{"member": "Si(100)-(2×1), with one Cl on each dimer atom", "note": "Its own record lists a doubt.", "r²SCAN+rVV10": -1.53, "rev-vdW-DF2": -1.167, "PBEsol": -1.609, "HSE06+D3(BJ)": -1.372}, {"member": "Si(100)-(2×1), with one H on each dimer atom", "note": "Its own record lists a doubt. The search's lowest site opens no bond of the surface's caps. A separate start, with the atom inside one of the surface's bonds to H, ended with one Si–H bond open, 0.75 eV higher in r²SCAN+rVV10. That is only a local minimum, and other such structures, which can be far lower, weren't sought.", "r²SCAN+rVV10": -1.197, "rev-vdW-DF2": -1.0, "PBEsol": -1.508, "HSE06+D3(BJ)": -1.076}, {"member": "Si(100)-(2×1), with one OH and one H on each dimer, and every OH on the same side of the row", "note": "Its own record lists a doubt. The search's lowest site opens no bond of the surface's caps. A separate start, with the atom inside one of the surface's bonds to H, ended with one Si–H bond open, 0.75 eV higher in r²SCAN+rVV10. That is only a local minimum, and other such structures, which can be far lower, weren't sought.", "r²SCAN+rVV10": -1.214, "rev-vdW-DF2": -0.974, "PBEsol": -1.494, "HSE06+D3(BJ)": -1.049}, {"member": "bare Si(100), with buckled dimers (p(2×2))", "note": "Its own record lists a doubt.", "r²SCAN+rVV10": -2.785, "rev-vdW-DF2": -2.393, "PBEsol": -2.673, "HSE06+D3(BJ)": -2.548}], "agreement": {"margin": 0.02, "all methods": {"on_each_member's_sign": {"agree": 4, "disagree": 0}, "on_each_pair's_order": {"agree": 5, "disagree": 0, "too_close_to_tell": 1}}, "rev-vdW-DF2 against r²SCAN+rVV10": {"on_each_member's_sign": {"agree": 4, "disagree": 0}, "on_each_pair's_order": {"agree": 5, "disagree": 0, "too_close_to_tell": 1}, "mean_difference": 0.298, "mean_absolute_difference_as_percent_of_the_mean_size": 17.7, "mean_absolute_difference_in_changes_between_members_as_percent_of_their_mean_size": 13.9}, "PBEsol against r²SCAN+rVV10": {"on_each_member's_sign": {"agree": 4, "disagree": 0}, "on_each_pair's_order": {"agree": 5, "disagree": 0, "too_close_to_tell": 1}, "mean_difference": -0.139, "mean_absolute_difference_as_percent_of_the_mean_size": 11.6, "mean_absolute_difference_in_changes_between_members_as_percent_of_their_mean_size": 28.9}, "HSE06+D3(BJ) against r²SCAN+rVV10": {"on_each_member's_sign": {"agree": 4, "disagree": 0}, "on_each_pair's_order": {"agree": 5, "disagree": 0, "too_close_to_tell": 1}, "mean_difference": 0.17, "mean_absolute_difference_as_percent_of_the_mean_size": 10.1, "mean_absolute_difference_in_changes_between_members_as_percent_of_their_mean_size": 7.0}}}]}